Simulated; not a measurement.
{"material": "TaIr on AlGaAs₂(001)", "family": "metallic compounds on III–V and II–VI semiconductors", "design": {"semiconductor": "AlGaAs2", "face": "(001)", "contact": "TaIr"}, "name": "TaIr on AlGaAs₂(001)", "semiconductor": "AlGaAs2", "semiconductor_face": "(001)", "contact": "TaIr", "contact_structure": "relaxed from COD 1523600", "contact_space_group": "Pmma", "spin": "none, so any magnetic order is left out", "terminating_element": null, "segregated_element": null, "method": "Periodic cells of alternating semiconductor and contact, each with two interfaces and its own orientation of the contact, which takes the strain. The learned potential PET-MAD chose each cell's endings and arrangement. Our DFT code then relaxed all but the semiconductor's middle in r²SCAN (PAW, 480 eV). A barrier joins r²SCAN's Fermi level to the bulk's HSE06 band edges through the electrostatic potential in that middle, with spin–orbit coupling in the valence edge. It and the interface energy are means of the cell's two interfaces. The interface energy is against the bulk semiconductor and the strained contact, whose strain energy is the learned potential's, at the chemical potentials given, which are in the middle of any range that is left free, and against the pure element for any added atoms. That with no reservoir has each cell at the potentials that favour it least, of those that the two crystals allow with the difference between the two mixed elements held as given. A relaxation has settled once its forces are under 0.12 eV/Å and the next step promises under 0.03 eV, or once they are under 0.35 eV/Å and two steps have gained under 0.03 eV.", "check_against_measurements": {"summary": "This method failed its comparison with measurements on such contacts. Against 47 published barriers of cleanly laid contacts on III–V crystals, nearly all pure metals and two on an antimony-covered face, it was 0.30 eV off (root mean square), and 0.19 eV too low on average. The difference between two contacts on one crystal was 0.22 eV off, which is worse than the 0.17 eV of predicting none, though the difference between two semiconductors under one metal did beat that. These compounds, the ordered alloys and interface energies are unchecked. So these values are this method's, and aren't known to be a real contact's.", "properties": {}}, "notes": ["arsenic's chemical potential is against its layers as r²SCAN relaxed them, which lie much further apart than in grey arsenic", "every interface is clean and at 0 K; the search lets the outer 3 to 4 Å of each crystal mix, which for a reactive metal can take up most or all of the contact, as that may be only 11 Å thick", "the search is short and can miss the lowest arrangement, and the barriers have no image lowering or band bending", "the k-mesh is shifted to leave out the zone's centre, so states at a band's very edge aren't sampled; a negative barrier means that the Fermi level lies in the band, and its size is rough", "VASP supplied the band edges' small steps from the k-mesh to the true extrema, and the spin–orbit shift", "the two mixed elements' chemical potentials differ as the energies of formation of AlAs and GaAs do, or as nearly as the contact allows", "AlGaAs₂ is an ordered crystal, which stands for the alloy with equal parts", "a parent compound's calculated gap is 0.2 to 0.4 eV too narrow, so this crystal's is probably narrower than the real alloy's"], "caution": "Some of these results are doubtful; see the notes after them.", "electron_barrier_eV": 0.68, "hole_barrier_eV": 1.06, "hse06_band_gap_eV": 1.74, "interface_energy_J_per_m2": 1.31, "interface_energy_with_no_reservoir_J_per_m2": 1.58, "values_are": "means over the cells", "cells_without_a_result": 0, "barrier_standard_error_eV": 0.1, "barrier_standard_error_is": "from the 0.14 eV by which such a contact's cells usually scatter", "chemical_potentials_against_the_elements_eV": {"Al": -0.79, "Ga": -0.45, "As": -0.45, "Ta": -0.64, "Ir": -0.64}, "cells": [{"contact_face": "(100)", "contact_strains_percent": [-0.8, -2.0], "area_angstrom2": 80.6, "formula": "Al20As46Ga20Ir54Ta54", "electron_barrier_eV": 0.59, "hole_barrier_eV": 1.15, "interface_energy_J_per_m2": 1.25, "rough_electron_barriers_at_the_semiconductors_upper_and_lower_faces_from_the_field_in_its_middle_eV": [0.52, 0.66], "k_mesh": [6, 2, 1], "largest_force_eV_per_angstrom": 0.079, "relaxation_settled": true, "thickest_mixed_layer_angstrom": 0.0, "contact_atoms": 108, "contact_atoms_over_3.6_angstrom_from_the_semiconductors": 84, "structure_from_the_learned_potential": {"lattice_angstrom": [[4.015, 4.015, 0.0], [-12.044, 8.029, 0.0], [4.018, -0.021, 45.706]], "species": ["Ta", "Ta", "Ta", "Ta", "Ta", "Ta", "Ir", "Ir", "Ir", "Ir", "Ir", "Ir", "Ir", "Ir", "Ir", "Ir", "Ir", "Ir", "Ta", "Ta", "Ta", "Ta", "Ta", "Ta", "As", "As", "As", "As", "As", "Al", "Al", "Al", "Al", "Al", "As", "As", "As", "As", "As", "Ga", "Ga", "Ga", "Ga", "Ga", "As", "As", "As", "As", "As", "Al", "Al", "Al", "Al", "Al", "As", "As", "As", "As", "As", "Ga", "Ga", "Ga", "Ga", "Ga", "As", "As", "As", "As", "As", "Al", "Al", "Al", "Al", "Al", "As", "As", "As", "As", "As", "Ga", "Ga", "Ga", "Ga", "Ga", "As", "As", "As", "As", "As", "Al", "Al", "Al", "Al", "Al", "As", "As", "As", "As", "As", "Ga", "Ga", "Ga", "Ga", "Ga", "As", "As", "As", "As", "As", "As", "Ta", "Ta", "Ta", "Ta", "Ta", "Ta", "Ir", "Ir", "Ir", "Ir", "Ir", "Ir", "Ir", "Ir", "Ir", "Ir", "Ir", "Ta", "Ta", "Ta", "Ta", "Ta", "Ta", "Ir", "Ta", "Ta", "Ta", "Ta", "Ta", "Ta", "Ir", "Ir", "Ir", "Ir", "Ir", "Ir", "Ir", "Ir", "Ir", "Ir", "Ir", "Ir", "Ta", "Ta", "Ta", "Ta", "Ta", "Ta", "Ta", "Ta", "Ta", "Ta", "Ta", "Ta", "Ir", "Ir", "Ir", "Ir", "Ir", "Ir", "Ta", "Ta", "Ta", "Ta", "Ta", "Ta", "Ir", "Ir", "Ir", "Ir", "Ir", "Ir", "Ir", "Ir", "Ir", "Ir", "Ir", "Ir", "Ta", "Ta", "Ta", "Ta", "Ta", "Ta"], "cartesian_positions_angstrom": [[-7.316, 7.314, -15.979], [-0.648, 0.685, -15.979], [-5.304, 9.321, -15.974], [1.356, 2.692, -15.973], [-3.982, 3.998, -15.905], [-1.974, 6.005, -15.893], [-7.996, 10.025, -15.74], [-10.018, 8.033, -15.688], [-1.338, 3.353, -15.594], [-6.643, 4.664, -15.594], [-4.654, 6.664, -15.592], [0.692, 5.364, -15.586], [-8.364, 6.358, -13.771], [0.364, 1.684, -13.768], [-6.47, 8.454, -13.716], [2.478, 3.603, -13.718], [-0.928, 6.995, -13.65], [-3.072, 5.069, -13.646], [-7.003, 11.066, -13.375], [-9.035, 9.022, -13.372], [-0.296, 4.322, -13.241], [-3.71, 7.74, -13.237], [-2.28, 2.298, -13.22], [-5.737, 5.746, -13.21], [1.589, 4.084, -11.417], [-5.597, 7.967, -11.411], [-2.098, 4.202, -11.375], [-1.909, 7.852, -11.372], [-10.022, 8.03, -11.174], [-2.062, 2.084, -10.016], [-5.969, 5.954, -10.011], [1.941, 2.091, -9.916], [-5.949, 9.961, -9.906], [-2.003, 6.026, -9.77], [-8.028, 10.04, -8.581], [-0.072, 2.045, -8.55], [-7.952, 5.99, -8.541], [-4.049, 6.026, -8.483], [0.04, 6.026, -8.481], [-12.038, 8.032, -7.13], [-8.033, 8.036, -7.126], [0.003, 4.008, -7.068], [-4.012, 8.04, -7.065], [-4.012, 4.02, -7.057], [-10.036, 8.03, -5.697], [-2.006, 8.024, -5.659], [-6.036, 8.037, -5.681], [2.025, 4.008, -5.682], [-2.003, 4.019, -5.661], [-6.022, 10.037, -4.256], [-2.007, 6.022, -4.256], [-6.022, 6.022, -4.256], [-10.037, 10.037, -4.256], [-2.007, 2.007, -4.256], [-8.029, 6.022, -2.844], [0.0, 6.022, -2.844], [-4.015, 6.022, -2.844], [-8.029, 10.037, -2.844], [0.0, 2.007, -2.844], [-8.029, 8.029, -1.422], [-4.015, 4.015, -1.422], [-4.015, 8.029, -1.422], [0.0, 0.0, -1.422], [0.0, 4.015, -1.422], [-10.037, 8.029, 0.0], [-2.007, 8.029, 0.0], [-6.022, 8.029, 0.0], [2.007, 4.015, 0.0], [-2.007, 4.015, 0.0], [-6.022, 10.037, 1.411], [-2.007, 6.022, 1.411], [-6.022, 6.022, 1.411], [-10.037, 10.037, 1.411], [-2.007, 2.007, 1.411], [-8.029, 6.022, 2.822], [0.0, 6.022, 2.822], [-4.015, 6.022, 2.822], [-8.029, 10.037, 2.822], [0.0, 2.007, 2.822], [-8.029, 8.029, 4.245], [-4.015, 4.015, 4.245], [-4.015, 8.029, 4.245], [0.0, 0.0, 4.245], [0.0, 4.015, 4.245], [-10.026, 7.992, 5.694], [-2.016, 8.06, 5.693], [-6.022, 8.024, 5.731], [1.996, 4.015, 5.652], [-1.996, 4.007, 5.652], [-1.985, 6.017, 7.021], [-2.01, 2.004, 7.039], [1.984, 2.005, 7.022], [-6.028, 10.027, 7.16], [-6.021, 6.024, 7.161], [0.008, 6.06, 8.458], [-0.012, 1.954, 8.456], [-3.925, 5.934, 8.492], [-8.122, 10.11, 8.496], [-8.033, 6.014, 8.671], [0.0, 4.006, 9.72], [-3.791, 7.912, 9.936], [-8.254, 8.128, 9.938], [3.863, 4.061, 10.002], [-3.865, 3.958, 10.0], [1.765, 4.083, 11.402], [-1.829, 7.564, 11.46], [-1.77, 3.923, 11.396], [-10.216, 8.478, 11.46], [-5.345, 6.89, 11.54], [-6.704, 9.148, 11.543], [-3.698, 3.693, 13.219], [-0.312, 0.295, 13.227], [1.68, 2.306, 13.266], [-1.682, 5.698, 13.261], [-7.074, 7.034, 13.424], [-4.965, 8.986, 13.423], [-0.966, 2.934, 13.679], [0.975, 5.069, 13.678], [-4.287, 6.296, 13.765], [-7.745, 9.732, 13.757], [-9.655, 7.596, 13.784], [-6.388, 4.413, 13.789], [2.714, 3.3, 15.621], [0.672, 1.296, 15.613], [-2.66, 4.651, 15.612], [-6.005, 7.998, 15.692], [-0.619, 6.655, 15.618], [-1.971, 1.958, 15.935], [0.032, 3.966, 15.921], [-8.697, 8.655, 16.022], [-6.684, 10.657, 16.027], [-5.293, 5.31, 16.031], [-3.283, 7.31, 16.028], [-8.0, 5.977, 15.766], [2.177, 1.818, 18.209], [-1.142, 5.148, 18.171], [-4.501, 8.494, 18.238], [0.172, -0.188, 18.21], [-3.148, 3.144, 18.175], [-6.509, 6.488, 18.24], [-0.456, 2.458, 18.165], [-3.782, 5.788, 18.224], [-7.15, 9.137, 18.222], [1.551, 4.462, 18.154], [-5.786, 3.778, 18.213], [-9.159, 7.133, 18.222], [1.778, 0.221, 20.547], [-1.556, 3.561, 20.525], [-4.9, 6.899, 20.556], [3.786, 2.228, 20.546], [0.451, 5.568, 20.522], [-6.906, 4.89, 20.552], [1.116, 2.889, 20.522], [-2.215, 6.22, 20.54], [-5.578, 9.576, 20.553], [-0.892, 0.882, 20.522], [-4.223, 4.214, 20.542], [-7.587, 7.568, 20.555], [-8.842, 8.827, 22.872], [-0.132, 4.136, 22.865], [-3.481, 7.477, 22.878], [-6.834, 10.835, 22.872], [-2.139, 2.128, 22.865], [-5.489, 5.47, 22.879], [0.546, 1.457, 22.87], [-2.785, 4.79, 22.87], [-6.139, 8.139, 22.878], [2.554, 3.464, 22.871], [-0.778, 6.798, 22.869], [-8.145, 6.131, 22.877], [1.115, 2.889, 25.212], [-2.219, 6.225, 25.2], [-5.578, 9.584, 25.197], [-0.891, 0.881, 25.214], [-4.224, 4.217, 25.203], [-7.585, 7.576, 25.198], [1.779, 0.225, 25.2], [-1.556, 3.56, 25.206], [-4.902, 6.906, 25.204], [3.786, 2.233, 25.202], [0.45, 5.569, 25.208], [-6.909, 4.899, 25.207], [-0.461, 2.464, 27.575], [-3.787, 5.788, 27.537], [-7.144, 9.158, 27.534], [1.55, 4.471, 27.574], [-5.788, 3.776, 27.538], [-9.152, 7.149, 27.529], [2.18, 1.828, 27.533], [-1.142, 5.15, 27.547], [-4.491, 8.506, 27.516], [0.175, -0.179, 27.537], [-3.148, 3.142, 27.552], [-6.499, 6.497, 27.52]]}, "structure_relaxed_in_r2scan": {"lattice_angstrom": [[4.015, 4.015, 0.0], [-12.044, 8.029, 0.0], [4.1, -0.113, 45.578]], "species": ["Ta", "Ta", "Ta", "Ta", "Ta", "Ta", "Ir", "Ir", "Ir", "Ir", "Ir", "Ir", "Ir", "Ir", "Ir", "Ir", "Ir", "Ir", "Ta", "Ta", "Ta", "Ta", "Ta", "Ta", "As", "As", "As", "As", "As", "Al", "Al", "Al", "Al", "Al", "As", "As", "As", "As", "As", "Ga", "Ga", "Ga", "Ga", "Ga", "As", "As", "As", "As", "As", "Al", "Al", "Al", "Al", "Al", "As", "As", "As", "As", "As", "Ga", "Ga", "Ga", "Ga", "Ga", "As", "As", "As", "As", "As", "Al", "Al", "Al", "Al", "Al", "As", "As", "As", "As", "As", "Ga", "Ga", "Ga", "Ga", "Ga", "As", "As", "As", "As", "As", "Al", "Al", "Al", "Al", "Al", "As", "As", "As", "As", "As", "Ga", "Ga", "Ga", "Ga", "Ga", "As", "As", "As", "As", "As", "As", "Ta", "Ta", "Ta", "Ta", "Ta", "Ta", "Ir", "Ir", "Ir", "Ir", "Ir", "Ir", "Ir", "Ir", "Ir", "Ir", "Ir", "Ta", "Ta", "Ta", "Ta", "Ta", "Ta", "Ir", "Ta", "Ta", "Ta", "Ta", "Ta", "Ta", "Ir", "Ir", "Ir", "Ir", "Ir", "Ir", "Ir", "Ir", "Ir", "Ir", "Ir", "Ir", "Ta", "Ta", "Ta", "Ta", "Ta", "Ta", "Ta", "Ta", "Ta", "Ta", "Ta", "Ta", "Ir", "Ir", "Ir", "Ir", "Ir", "Ir", "Ta", "Ta", "Ta", "Ta", "Ta", "Ta", "Ir", "Ir", "Ir", "Ir", "Ir", "Ir", "Ir", "Ir", "Ir", "Ir", "Ir", "Ir", "Ta", "Ta", "Ta", "Ta", "Ta", "Ta"], "cartesian_positions_angstrom": [[-7.331, 7.316, -15.94], [-0.658, 0.688, -15.928], [-5.308, 9.31, -15.921], [1.334, 2.713, -15.915], [-3.987, 3.998, -15.829], [-1.983, 6.009, -15.784], [-8.018, 10.047, -15.711], [-10.036, 8.052, -15.683], [-1.349, 3.363, -15.58], [-6.649, 4.673, -15.58], [-4.662, 6.68, -15.579], [0.683, 5.366, -15.576], [-8.382, 6.373, -13.76], [0.388, 1.642, -13.754], [-6.515, 8.498, -13.684], [2.53, 3.536, -13.67], [-0.88, 6.947, -13.564], [-3.108, 5.09, -13.566], [-6.985, 11.07, -13.352], [-9.031, 8.998, -13.35], [-0.279, 4.295, -13.204], [-3.71, 7.739, -13.197], [-2.255, 2.279, -13.207], [-5.737, 5.746, -13.199], [1.608, 4.08, -11.422], [-5.608, 7.966, -11.428], [-2.098, 4.214, -11.381], [-1.894, 7.831, -11.375], [-9.999, 8.024, -11.122], [-2.061, 2.093, -10.032], [-5.963, 5.942, -10.031], [1.962, 2.09, -9.919], [-5.965, 9.948, -9.916], [-2.003, 6.021, -9.77], [-8.024, 10.038, -8.56], [-0.063, 2.054, -8.547], [-7.958, 5.974, -8.542], [-4.048, 6.027, -8.475], [0.041, 6.017, -8.475], [-12.039, 8.037, -7.136], [-8.029, 8.023, -7.136], [0.002, 4.008, -7.068], [-4.009, 8.035, -7.066], [-4.012, 4.015, -7.069], [-10.034, 8.03, -5.694], [-2.004, 8.023, -5.653], [-6.034, 8.035, -5.675], [2.025, 4.009, -5.675], [-2.005, 4.021, -5.655], [-6.022, 10.037, -4.256], [-2.007, 6.022, -4.256], [-6.022, 6.022, -4.256], [-10.037, 10.037, -4.256], [-2.007, 2.007, -4.256], [-8.029, 6.022, -2.844], [0.0, 6.022, -2.844], [-4.015, 6.022, -2.844], [-8.029, 10.037, -2.844], [0.0, 2.007, -2.844], [-8.029, 8.029, -1.422], [-4.015, 4.015, -1.422], [-4.015, 8.029, -1.422], [0.0, 0.0, -1.422], [0.0, 4.015, -1.422], [-10.037, 8.029, 0.0], [-2.007, 8.029, 0.0], [-6.022, 8.029, 0.0], [2.007, 4.015, 0.0], [-2.007, 4.015, 0.0], [-6.022, 10.037, 1.411], [-2.007, 6.022, 1.411], [-6.022, 6.022, 1.411], [-10.037, 10.037, 1.411], [-2.007, 2.007, 1.411], [-8.029, 6.022, 2.822], [0.0, 6.022, 2.822], [-4.015, 6.022, 2.822], [-8.029, 10.037, 2.822], [0.0, 2.007, 2.822], [-8.029, 8.029, 4.245], [-4.015, 4.015, 4.245], [-4.015, 8.029, 4.245], [0.0, 0.0, 4.245], [0.0, 4.015, 4.245], [-10.024, 7.988, 5.682], [-2.014, 8.052, 5.682], [-6.02, 8.021, 5.721], [1.997, 4.008, 5.649], [-1.992, 4.005, 5.647], [-1.979, 6.013, 7.041], [-1.997, 1.998, 7.056], [2.001, 1.994, 7.042], [-6.018, 10.024, 7.174], [-6.01, 6.013, 7.171], [0.018, 6.059, 8.464], [0.008, 1.94, 8.462], [-3.916, 5.928, 8.508], [-8.105, 10.096, 8.513], [-8.016, 6.003, 8.667], [0.024, 3.998, 9.73], [-3.756, 7.907, 9.975], [-8.218, 8.109, 9.985], [3.892, 4.047, 10.054], [-3.855, 3.949, 10.054], [1.771, 4.056, 11.421], [-1.824, 7.551, 11.49], [-1.722, 3.888, 11.412], [-10.161, 8.426, 11.484], [-5.31, 6.828, 11.577], [-6.666, 9.223, 11.568], [-3.65, 3.664, 13.251], [-0.282, 0.244, 13.254], [1.718, 2.257, 13.249], [-1.63, 5.674, 13.248], [-7.019, 7.001, 13.472], [-4.947, 8.946, 13.472], [-0.911, 2.874, 13.637], [0.996, 5.061, 13.64], [-4.226, 6.254, 13.756], [-7.728, 9.691, 13.753], [-9.592, 7.519, 13.774], [-6.383, 4.423, 13.777], [2.743, 3.264, 15.65], [0.709, 1.254, 15.625], [-2.616, 4.621, 15.638], [-5.984, 7.974, 15.737], [-0.584, 6.635, 15.644], [-1.932, 1.92, 15.905], [0.076, 3.925, 15.846], [-8.682, 8.619, 16.006], [-6.651, 10.608, 16.016], [-5.253, 5.286, 16.019], [-3.222, 7.274, 15.999], [-7.975, 5.954, 15.818], [2.178, 1.826, 18.157], [-1.138, 5.152, 18.104], [-4.494, 8.485, 18.194], [0.172, -0.182, 18.15], [-3.142, 3.154, 18.115], [-6.511, 6.484, 18.202], [-0.469, 2.477, 18.143], [-3.791, 5.795, 18.218], [-7.162, 9.145, 18.216], [1.535, 4.478, 18.135], [-5.786, 3.777, 18.216], [-9.177, 7.148, 18.215], [1.715, 0.273, 20.502], [-1.608, 3.611, 20.473], [-4.952, 6.938, 20.522], [3.727, 2.277, 20.5], [0.393, 5.62, 20.464], [-6.96, 4.934, 20.514], [1.07, 2.934, 20.479], [-2.27, 6.267, 20.52], [-5.623, 9.618, 20.517], [-0.943, 0.927, 20.469], [-4.277, 4.261, 20.522], [-7.637, 7.614, 20.524], [-8.938, 8.91, 22.825], [-0.212, 4.215, 22.819], [-3.573, 7.561, 22.834], [-6.931, 10.917, 22.815], [-2.224, 2.203, 22.814], [-5.582, 5.553, 22.84], [0.458, 1.522, 22.828], [-2.858, 4.844, 22.822], [-6.224, 8.205, 22.838], [2.468, 3.528, 22.827], [-0.852, 6.852, 22.822], [-8.23, 6.196, 22.834], [1.083, 2.913, 25.177], [-2.259, 6.26, 25.127], [-5.613, 9.608, 25.138], [-0.926, 0.905, 25.17], [-4.262, 4.252, 25.122], [-7.616, 7.601, 25.144], [1.738, 0.252, 25.151], [-1.595, 3.588, 25.166], [-4.942, 6.933, 25.154], [3.744, 2.263, 25.153], [0.409, 5.6, 25.171], [-6.95, 4.927, 25.162], [-0.457, 2.45, 27.494], [-3.769, 5.765, 27.437], [-7.13, 9.138, 27.45], [1.559, 4.457, 27.489], [-5.768, 3.75, 27.431], [-9.137, 7.124, 27.445], [2.207, 1.801, 27.505], [-1.124, 5.123, 27.515], [-4.464, 8.478, 27.487], [0.199, -0.205, 27.5], [-3.128, 3.116, 27.513], [-6.467, 6.467, 27.494]]}}, {"contact_face": "(100)", "contact_strains_percent": [3.2, -3.1], "area_angstrom2": 96.7, "formula": "Al24As54Ga24Ir42Ta41", "electron_barrier_eV": 0.76, "hole_barrier_eV": 0.97, "interface_energy_J_per_m2": 1.38, "k_mesh": [6, 2, 1], "largest_force_eV_per_angstrom": 0.114, "relaxation_settled": true, "thickest_mixed_layer_angstrom": 0.0, "contact_atoms": 83, "contact_atoms_over_3.6_angstrom_from_the_semiconductors": 56, "structure_from_the_learned_potential": {"lattice_angstrom": [[4.015, 4.015, 0.0], [-12.044, 12.044, 0.0], [4.136, -1.963, 38.361]], "species": ["Ta", "Ta", "Ta", "Ta", "Ta", "Ta", "Ta", "Ir", "Ir", "Ir", "Ir", "Ir", "Ir", "Ir", "Ir", "Ir", "Ir", "Ir", "Ir", "Ir", "Ir", "Ta", "Ta", "Ta", "Ta", "Ta", "Ta", "Ta", "As", "As", "As", "As", "As", "As", "Al", "Al", "Al", "Al", "Al", "Al", "As", "As", "As", "As", "As", "As", "Ga", "Ga", "Ga", "Ga", "Ga", "Ga", "As", "As", "As", "As", "As", "As", "Al", "Al", "Al", "Al", "Al", "Al", "As", "As", "As", "As", "As", "As", "Ga", "Ga", "Ga", "Ga", "Ga", "Ga", "As", "As", "As", "As", "As", "As", "Al", "Al", "Al", "Al", "Al", "Al", "As", "As", "As", "As", "As", "As", "Ga", "Ga", "Ga", "Ga", "Ga", "Ga", "As", "As", "As", "As", "As", "As", "Al", "Al", "Al", "Al", "Al", "Al", "As", "As", "As", "As", "As", "As", "Ga", "Ga", "Ga", "Ga", "Ga", "Ga", "As", "As", "As", "As", "As", "As", "Ta", "Ta", "Ta", "Ta", "Ta", "Ta", "Ir", "Ir", "Ir", "Ir", "Ir", "Ir", "Ir", "Ir", "Ir", "Ir", "Ta", "Ir", "Ta", "Ir", "Ta", "Ta", "Ir", "Ir", "Ta", "Ta", "Ta", "Ta", "Ta", "Ta", "Ta", "Ta", "Ta", "Ta", "Ir", "Ir", "Ir", "Ir", "Ir", "Ir", "Ir", "Ir", "Ir", "Ir", "Ir", "Ir", "Ir", "Ir", "Ta", "Ta", "Ta", "Ta", "Ta", "Ta", "Ta"], "cartesian_positions_angstrom": [[-9.29, 10.359, -15.997], [-6.403, 9.739, -16.001], [-8.158, 14.961, -15.936], [-3.522, 9.121, -15.972], [-0.668, 8.566, -15.958], [1.023, 3.456, -15.924], [-1.829, 4.019, -15.924], [-4.337, 11.745, -15.831], [-7.225, 12.35, -15.743], [-5.477, 7.148, -15.669], [-10.081, 12.932, -15.582], [0.235, 6.031, -15.546], [-2.616, 6.606, -15.539], [-0.928, 1.451, -15.522], [-7.844, 10.045, -13.861], [-4.911, 9.541, -13.844], [-6.692, 14.626, -13.802], [-2.026, 9.033, -13.744], [2.432, 3.062, -13.706], [-3.248, 4.379, -13.694], [-0.384, 3.737, -13.68], [-5.761, 12.076, -13.496], [-6.975, 7.504, -13.458], [-8.548, 12.621, -13.28], [0.534, 1.13, -13.211], [-4.115, 6.989, -13.207], [-1.232, 6.324, -13.194], [1.645, 5.805, -13.176], [-1.862, 4.052, -11.619], [-2.349, 8.005, -11.431], [2.659, 4.093, -11.416], [-10.026, 11.992, -11.294], [-5.882, 7.999, -11.247], [-6.416, 12.066, -11.116], [-2.015, 2.052, -10.068], [-1.933, 6.006, -10.024], [-9.949, 14.116, -9.969], [-6.065, 10.015, -9.857], [-2.043, 9.983, -9.904], [-6.074, 14.052, -9.79], [0.008, 2.087, -8.63], [-3.969, 5.956, -8.598], [0.042, 6.032, -8.595], [-4.028, 10.035, -8.484], [-8.054, 10.002, -8.441], [-8.068, 14.094, -8.419], [-3.999, 7.987, -7.129], [0.007, 4.033, -7.125], [0.031, 8.023, -7.107], [-0.019, 0.085, -7.103], [-8.046, 12.041, -7.055], [-4.018, 12.021, -7.033], [-6.034, 12.039, -5.646], [-10.063, 12.056, -5.667], [-1.992, 8.018, -5.697], [-5.994, 8.014, -5.672], [1.996, 4.036, -5.682], [-1.988, 4.015, -5.684], [-6.022, 10.037, -4.256], [-10.037, 10.037, -4.256], [-2.007, 6.022, -4.256], [-6.022, 6.022, -4.256], [2.007, 2.007, -4.256], [-2.007, 2.007, -4.256], [-4.015, 10.037, -2.844], [-8.029, 10.037, -2.844], [0.0, 6.022, -2.844], [-4.015, 6.022, -2.844], [-8.029, 14.051, -2.844], [0.0, 2.007, -2.844], [-8.029, 8.029, -1.422], [-8.029, 12.044, -1.422], [-4.015, 4.015, -1.422], [-4.015, 8.029, -1.422], [0.0, 0.0, -1.422], [0.0, 4.015, -1.422], [-6.022, 12.044, 0.0], [-10.037, 12.044, 0.0], [-2.007, 8.029, 0.0], [-6.022, 8.029, 0.0], [2.007, 4.015, 0.0], [-2.007, 4.015, 0.0], [-6.022, 10.037, 1.411], [-10.037, 10.037, 1.411], [-2.007, 6.022, 1.411], [-6.022, 6.022, 1.411], [2.007, 2.007, 1.411], [-2.007, 2.007, 1.411], [-4.015, 10.037, 2.822], [-8.029, 10.037, 2.822], [0.0, 6.022, 2.822], [-4.015, 6.022, 2.822], [-8.029, 14.051, 2.822], [0.0, 2.007, 2.822], [-8.029, 8.029, 4.245], [-8.029, 12.044, 4.245], [-4.015, 4.015, 4.245], [-4.015, 8.029, 4.245], [0.0, 0.0, 4.245], [0.0, 4.015, 4.245], [-6.017, 12.104, 5.692], [-10.028, 12.045, 5.707], [-2.01, 8.021, 5.653], [-6.031, 8.051, 5.673], [2.003, 3.949, 5.675], [-2.001, 3.982, 5.664], [-2.017, 6.004, 7.032], [-1.987, 1.944, 7.034], [-2.009, 10.034, 7.035], [-6.058, 10.088, 7.054], [-10.022, 14.025, 7.164], [-10.036, 10.075, 7.174], [0.002, 6.019, 8.418], [-4.019, 5.985, 8.449], [-4.029, 9.998, 8.424], [-0.037, 1.827, 8.51], [-7.993, 10.18, 8.575], [-8.017, 14.112, 8.66], [-0.137, 3.94, 9.656], [-7.917, 8.034, 9.717], [-0.037, 7.998, 9.893], [-3.982, 7.989, 9.868], [-8.023, 12.164, 10.16], [-7.98, 16.024, 10.274], [1.634, 3.623, 11.294], [-6.053, 7.826, 11.261], [-1.959, 4.044, 11.26], [-5.708, 12.389, 11.314], [-2.02, 7.966, 11.412], [-9.618, 12.202, 12.212], [0.334, 4.981, 13.105], [3.455, 4.415, 12.979], [-5.518, 6.098, 13.087], [-2.609, 5.715, 13.068], [-4.241, 11.02, 13.186], [-7.114, 11.499, 13.289], [-9.15, 9.832, 13.276], [1.165, 2.27, 13.385], [-1.786, 2.82, 13.438], [-6.168, 9.074, 13.385], [-0.577, 7.553, 13.596], [-8.058, 13.973, 13.481], [-3.462, 8.211, 13.605], [1.744, 4.67, 15.305], [-1.192, 5.219, 15.356], [-11.456, 12.205, 15.465], [-7.796, 8.976, 15.554], [-4.047, 5.814, 15.437], [-6.489, 13.608, 15.594], [-2.912, 10.384, 15.464], [-4.99, 8.38, 15.692], [-0.2, 2.699, 15.635], [-5.765, 10.952, 15.509], [-8.603, 11.598, 15.552], [-9.363, 14.148, 15.662], [-2.018, 7.839, 15.76], [0.928, 7.263, 15.718], [3.278, 5.058, 17.881], [-9.927, 12.513, 17.928], [0.395, 5.614, 17.9], [-5.371, 6.779, 17.917], [-2.49, 6.189, 17.93], [-4.212, 11.404, 17.864], [-7.075, 11.951, 17.873], [-7.897, 14.57, 17.888], [-5.063, 13.984, 17.901], [1.286, 3.1, 17.872], [-0.458, 8.245, 17.898], [-1.581, 3.662, 17.891], [-3.368, 8.829, 17.885], [-6.237, 9.404, 17.896], [0.826, 1.605, 20.22], [-8.371, 13.081, 20.238], [1.972, 6.171, 20.201], [-3.788, 7.35, 20.192], [-0.907, 6.748, 20.207], [-6.673, 7.926, 20.211], [-5.516, 12.51, 20.231], [2.86, 3.654, 20.209], [-6.338, 15.125, 20.234], [-0.004, 4.216, 20.188], [-1.772, 9.392, 20.159], [-2.89, 4.78, 20.181], [-4.649, 9.99, 20.154], [-7.505, 10.556, 20.204]]}, "structure_relaxed_in_r2scan": {"lattice_angstrom": [[4.015, 4.015, 0.0], [-12.044, 12.044, 0.0], [4.202, -1.988, 38.206]], "species": ["Ta", "Ta", "Ta", "Ta", "Ta", "Ta", "Ta", "Ir", "Ir", "Ir", "Ir", "Ir", "Ir", "Ir", "Ir", "Ir", "Ir", "Ir", "Ir", "Ir", "Ir", "Ta", "Ta", "Ta", "Ta", "Ta", "Ta", "Ta", "As", "As", "As", "As", "As", "As", "Al", "Al", "Al", "Al", "Al", "Al", "As", "As", "As", "As", "As", "As", "Ga", "Ga", "Ga", "Ga", "Ga", "Ga", "As", "As", "As", "As", "As", "As", "Al", "Al", "Al", "Al", "Al", "Al", "As", "As", "As", "As", "As", "As", "Ga", "Ga", "Ga", "Ga", "Ga", "Ga", "As", "As", "As", "As", "As", "As", "Al", "Al", "Al", "Al", "Al", "Al", "As", "As", "As", "As", "As", "As", "Ga", "Ga", "Ga", "Ga", "Ga", "Ga", "As", "As", "As", "As", "As", "As", "Al", "Al", "Al", "Al", "Al", "Al", "As", "As", "As", "As", "As", "As", "Ga", "Ga", "Ga", "Ga", "Ga", "Ga", "As", "As", "As", "As", "As", "As", "Ta", "Ta", "Ta", "Ta", "Ta", "Ta", "Ir", "Ir", "Ir", "Ir", "Ir", "Ir", "Ir", "Ir", "Ir", "Ir", "Ta", "Ir", "Ta", "Ir", "Ta", "Ta", "Ir", "Ir", "Ta", "Ta", "Ta", "Ta", "Ta", "Ta", "Ta", "Ta", "Ta", "Ta", "Ir", "Ir", "Ir", "Ir", "Ir", "Ir", "Ir", "Ir", "Ir", "Ir", "Ir", "Ir", "Ir", "Ir", "Ta", "Ta", "Ta", "Ta", "Ta", "Ta", "Ta"], "cartesian_positions_angstrom": [[-9.311, 10.296, -15.954], [-6.399, 9.662, -15.922], [-8.195, 14.912, -15.888], [-3.474, 9.054, -15.895], [-0.629, 8.529, -15.904], [0.991, 3.408, -15.879], [-1.831, 3.98, -15.859], [-4.376, 11.67, -15.803], [-7.257, 12.279, -15.744], [-5.489, 7.096, -15.656], [-10.121, 12.888, -15.615], [0.207, 5.985, -15.511], [-2.633, 6.556, -15.492], [-0.957, 1.407, -15.479], [-7.886, 9.954, -13.83], [-4.88, 9.525, -13.78], [-6.732, 14.555, -13.799], [-1.978, 9.033, -13.659], [2.387, 2.94, -13.634], [-3.247, 4.258, -13.606], [-0.396, 3.726, -13.6], [-5.843, 12.026, -13.469], [-6.979, 7.47, -13.443], [-8.631, 12.5, -13.263], [0.546, 1.038, -13.182], [-4.11, 6.948, -13.169], [-1.281, 6.33, -13.188], [1.654, 5.68, -13.224], [-1.836, 4.006, -11.557], [-2.417, 7.963, -11.408], [2.73, 4.065, -11.413], [-10.008, 12.054, -11.17], [-5.902, 8.039, -11.257], [-6.552, 12.087, -11.101], [-1.988, 2.028, -10.039], [-1.934, 5.966, -10.007], [-9.923, 14.146, -9.887], [-6.084, 10.045, -9.884], [-2.036, 9.988, -9.95], [-6.066, 14.052, -9.793], [0.013, 2.086, -8.582], [-3.979, 5.957, -8.599], [0.046, 6.027, -8.579], [-4.028, 10.057, -8.512], [-8.049, 9.984, -8.427], [-8.033, 14.101, -8.363], [-4.009, 8.003, -7.155], [0.0, 4.042, -7.109], [0.021, 8.022, -7.111], [-0.003, 0.086, -7.068], [-8.037, 12.027, -7.052], [-4.016, 12.012, -7.031], [-6.029, 12.035, -5.64], [-10.046, 12.058, -5.649], [-2.005, 8.022, -5.701], [-5.991, 8.017, -5.672], [1.994, 4.036, -5.67], [-2.0, 4.018, -5.678], [-6.022, 10.037, -4.256], [-10.037, 10.037, -4.256], [-2.007, 6.022, -4.256], [-6.022, 6.022, -4.256], [2.007, 2.007, -4.256], [-2.007, 2.007, -4.256], [-4.015, 10.037, -2.844], [-8.029, 10.037, -2.844], [0.0, 6.022, -2.844], [-4.015, 6.022, -2.844], [-8.029, 14.051, -2.844], [0.0, 2.007, -2.844], [-8.029, 8.029, -1.422], [-8.029, 12.044, -1.422], [-4.015, 4.015, -1.422], [-4.015, 8.029, -1.422], [0.0, 0.0, -1.422], [0.0, 4.015, -1.422], [-6.022, 12.044, 0.0], [-10.037, 12.044, 0.0], [-2.007, 8.029, 0.0], [-6.022, 8.029, 0.0], [2.007, 4.015, 0.0], [-2.007, 4.015, 0.0], [-6.022, 10.037, 1.411], [-10.037, 10.037, 1.411], [-2.007, 6.022, 1.411], [-6.022, 6.022, 1.411], [2.007, 2.007, 1.411], [-2.007, 2.007, 1.411], [-4.015, 10.037, 2.822], [-8.029, 10.037, 2.822], [0.0, 6.022, 2.822], [-4.015, 6.022, 2.822], [-8.029, 14.051, 2.822], [0.0, 2.007, 2.822], [-8.029, 8.029, 4.245], [-8.029, 12.044, 4.245], [-4.015, 4.015, 4.245], [-4.015, 8.029, 4.245], [0.0, 0.0, 4.245], [0.0, 4.015, 4.245], [-6.021, 12.105, 5.68], [-10.032, 12.043, 5.698], [-2.011, 8.024, 5.644], [-6.03, 8.059, 5.664], [2.001, 3.958, 5.661], [-2.004, 3.984, 5.651], [-2.017, 6.002, 7.025], [-1.985, 1.951, 7.031], [-2.012, 10.039, 7.029], [-6.058, 10.093, 7.056], [-10.03, 14.034, 7.154], [-10.048, 10.07, 7.176], [-0.001, 6.019, 8.408], [-4.02, 5.99, 8.429], [-4.026, 10.024, 8.414], [-0.041, 1.854, 8.501], [-7.999, 10.158, 8.562], [-8.038, 14.123, 8.645], [-0.156, 3.961, 9.678], [-7.928, 8.031, 9.763], [-0.058, 8.004, 9.867], [-3.983, 8.008, 9.827], [-8.063, 12.145, 10.136], [-8.011, 16.047, 10.273], [1.626, 3.592, 11.298], [-6.014, 7.784, 11.233], [-2.002, 4.029, 11.253], [-5.771, 12.425, 11.26], [-2.039, 7.873, 11.371], [-9.566, 12.164, 12.209], [0.407, 4.976, 13.099], [3.474, 4.419, 12.983], [-5.583, 6.069, 13.073], [-2.542, 5.731, 13.065], [-4.275, 10.973, 13.032], [-7.052, 11.431, 13.279], [-9.136, 9.816, 13.258], [1.172, 2.249, 13.358], [-1.786, 2.83, 13.426], [-6.149, 8.998, 13.371], [-0.56, 7.562, 13.562], [-8.079, 13.92, 13.426], [-3.488, 8.183, 13.557], [1.784, 4.732, 15.327], [-1.168, 5.262, 15.316], [-11.398, 12.28, 15.466], [-7.802, 9.047, 15.538], [-4.034, 5.857, 15.393], [-6.481, 13.661, 15.584], [-2.888, 10.434, 15.372], [-4.995, 8.42, 15.683], [-0.153, 2.767, 15.598], [-5.693, 11.006, 15.423], [-8.577, 11.672, 15.49], [-9.305, 14.23, 15.634], [-2.027, 7.892, 15.715], [0.938, 7.334, 15.69], [3.321, 5.081, 17.826], [-9.875, 12.544, 17.88], [0.426, 5.641, 17.827], [-5.345, 6.784, 17.839], [-2.459, 6.216, 17.835], [-4.201, 11.419, 17.806], [-7.048, 11.976, 17.806], [-7.849, 14.605, 17.856], [-5.025, 14.016, 17.84], [1.331, 3.131, 17.83], [-0.434, 8.259, 17.842], [-1.548, 3.682, 17.831], [-3.338, 8.862, 17.839], [-6.208, 9.436, 17.83], [0.864, 1.586, 20.117], [-8.318, 13.075, 20.135], [2.008, 6.153, 20.102], [-3.754, 7.32, 20.112], [-0.863, 6.74, 20.126], [-6.639, 7.902, 20.098], [-5.465, 12.512, 20.122], [2.902, 3.639, 20.161], [-6.282, 15.123, 20.193], [0.032, 4.204, 20.108], [-1.749, 9.372, 20.083], [-2.838, 4.778, 20.093], [-4.643, 9.971, 20.089], [-7.466, 10.554, 20.138]]}}], "notes_on_the_results": {"notes": ["in cells 1 and 2 the two interfaces together are rich in the semiconductor's anions, as the search could choose among a face's endings and add atoms; a real contact with fewer to draw on could have another barrier", "the search could add or remove atoms at the chemical potentials given, as if from a reservoir, and the interface energy includes what that gained; had the two crystals been their only source, with pure elements left over or the alloy's proportions shifted, the same cells would give 1.58 J/m², or less if those elements reacted in turn", "along (001) this ordered alloy is a stack of pure planes, and the search tried only three of each face's four endings, so which parent compound's layer meets the contact, and a surplus of up to a plane, may come from that limit or from only a slight preference"]}, "run_times": ["structure search with the learned potential PET-MAD, 3 runs (157 to 194 atoms): 1,205 to 1,382 s each on 16 vCPUs (AMD EPYC).", "r²SCAN relaxation in our DFT code (194 atoms): 385 s on 60 vCPUs (AMD EPYC).", "r²SCAN single point in our DFT code (194 atoms): 629 s on 60 vCPUs (AMD EPYC).", "r²SCAN relaxation in our DFT code (185 atoms): 639 s on 16 vCPUs (AMD EPYC).", "r²SCAN single point in our DFT code (185 atoms): 197 s on 60 vCPUs (Intel Xeon)."]}